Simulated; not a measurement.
{"formula": "TlNiNpSe3", "space_group": "P2_1/m", "property": "relaxed structure and formation energy", "method": {"name": "r²SCAN+rVV10", "program": "dft", "known_error": "On compounds of Pa to Cm in our tests, with or without rVV10, it missed over 50 measured formation enthalpies by 0.07 to 0.08 eV per atom and 147 volumes by 2.2% on average."}, "notes": ["A learned potential took the relaxation's first steps, and DFT finished it. No distortion of lower symmetry was looked for, except any that an order of spins or orbitals brings, so the crystal may be unstable against one.", "The values with spin–orbit coupling rest on a further run, with no atom moved and the spins started along c. All the others leave it out. With Pa to Cm we haven't tested the coupling's effect on the formation energy against measurement, and it can differ much between functionals and between programs.", "The hull is built from a list of measured and predicted phases of these elements, in the same method. Most of those were relaxed by a learned potential and then loosely by DFT, which in a few left the potential's cell as it was.", "In our tests the cohesive energies of 22 transition metals missed by 0.4 eV per atom on average, and a compound carries its elements' errors in proportion.", "In our tests the cohesive energies of Th to Cm missed by up to 1 eV per atom.", "Without spin–orbit coupling, which lowers free atoms of Tl, Pb, Bi and Po, the cohesive energy is too high.", "The states at the Fermi level are averaged over about 0.1 eV.", "A label such as Se1 counts that element's sites, in the structure's order.", "Our list of phases has no other structure of this formula, so none was compared.", "A partly filled 5f shell has several states in r²SCAN, and a calculation can end in one that is up to 0.1 eV per atom above the lowest, with another gap and another ranking of the magnetic orders.", "The moments on neptunium are the spins alone, without the orbital moment, which opposes the spin and is usually as large or larger. The real moments on neptunium, and their order, may be quite different, or they may vanish.", "Neptunium has no stable isotope, so this crystal is radioactive.", "r²SCAN puts the filled 5f levels of neptunium too high and the empty ones too low, which can close a gap.", "Without a U, r²SCAN+rVV10 can turn an insulating sulfide or selenide with moments into a metal, as r²SCAN did GaV₄S₈ in our tests, though most such metals had no gap in HSE06 either.", "r²SCAN+rVV10 can give a metal moments that are too large, or that the real one lacks, and can choose the wrong order."], "caution": "Some of these results are doubtful; see the notes after them.", "structure": {"cell": {"a": 9.136, "b": 4.049, "c": 9.208, "beta": 106.55}, "sites": [["Tl", "2e", 0.1901, 0.25, 0.2236], ["Ni", "2e", 0.0789, 0.25, 0.5848], ["Np", "2e", 0.6739, 0.25, 0.1615], ["Se", "2e", 0.1122, 0.25, 0.8547], ["Se", "2e", 0.5491, 0.25, 0.8332], ["Se", "2e", 0.8091, 0.25, 0.4795]], "relaxed_in": "r²SCAN+rVV10", "before_relaxation": {"source": "a calculated one from the Alexandria database", "space_group": "P2_1/m", "cell": {"a": 9.188, "b": 4.028, "c": 9.403, "beta": 109.37}, "sites": [["Tl", "2e", 0.1979, 0.25, 0.2299], ["Ni", "2e", 0.0823, 0.25, 0.585], ["Np", "2e", 0.6821, 0.25, 0.1611], ["Se", "2e", 0.1128, 0.25, 0.855], ["Se", "2e", 0.5388, 0.25, 0.8392], ["Se", "2e", 0.8086, 0.25, 0.4738]]}}, "values": {"formation_energy_eV_per_atom": -0.978, "energy_above_hull_meV_per_atom": 53, "cohesive_energy_eV_per_atom": 4.36, "band_gap_eV": 0.0, "states_at_fermi_level_per_eV_per_atom": 0.3, "unenhanced_sommerfeld_coefficient_mJ_per_K2_per_mol_of_atoms": 0.71, "density_g_per_cm3": 7.5, "volume_Å3_per_atom": 27.21, "magnetic_order": "antiferromagnetic", "kind_of_order_is_decided_in_this_method": false, "net_moment_μB_per_formula_unit": 0.0, "formation_energy_with_spin_orbit_eV_per_atom": -0.935, "band_gap_with_spin_orbit_eV": 0.0, "states_at_fermi_level_with_spin_orbit_per_eV_per_atom": 0.34, "dimensions_of_bonding": 3, "is_polar": false, "nearest_neighbours_Å": {"Ni–Se": 2.38, "Np–Se": 2.84, "Tl–Se": 3.27}, "neighbours": {"Tl": "7 Se at 3.27 to 3.40 Å", "Ni": "4 Se (1 at 2.38 and 3 at 2.42 Å) and 2 Ni at 2.71 Å [NiSe₄ tetrahedron, angles 103 to 114°]", "Np": "6 Se at 2.84 to 2.91 Å [NpSe₆ octahedron, angles 87 to 95°]", "Se1": "1 Ni at 2.42 Å, 2 Np at 2.85 Å and 3 Tl (1 at 3.27 and 2 at 3.33 Å)", "Se2": "3 Np (2 at 2.88 and 1 at 2.91 Å) and 2 Tl at 3.28 Å", "Se3": "3 Ni (1 at 2.38 and 2 at 2.42 Å), 1 Np at 2.84 Å and 2 Tl at 3.40 Å"}, "shortest_distances_of_other_pairs_Å": {"Ni–Np": 3.41, "Tl–Ni": 3.74}, "lowest_mixture_of_other_formulas": [{"formula": "TlNpSe2", "space_group": "R-3m", "share_of_atoms": 0.667, "formation_energy_eV_per_atom": -1.367, "structure_is_from": "OQMD"}, {"formula": "NiSe", "space_group": "P6_3/mmc", "share_of_atoms": 0.333, "formation_energy_eV_per_atom": -0.36, "structure_is_from": "the Materials Project"}], "energy_above_that_mixture_meV_per_atom": 53}, "notes_on_the_results": {"notes": ["Through its 7 Se, Tl shares faces with 2 Tl, edges with 2 Tl, 3 Ni and 4 Np, and corners with 3 Ni and 6 Np. Through its 4 Se, Ni shares edges with 3 Tl, 2 Ni and 2 Np, and corners with 3 Tl, 2 Ni (Ni–Se–Ni 114°) and 1 Np. Through its 6 Se, Np shares edges with 4 Tl, 2 Ni and 4 Np, and corners with 6 Tl and 1 Ni.", "The formation energy is relative to hcp Tl, ferromagnetic fcc Ni, α-Np and trigonal Se.", "The magnetic order is undecided, since the lowest states are too close to rank with confidence."]}, "run_times": {"relaxation_and_ground_state": ["The learned potential PET-OMat, first guess at the structure, which DFT may not use (12 atoms): 8 s on 4 vCPUs (AMD EPYC).", "r²SCAN+rVV10 single point (12 atoms, 36 k-points, spin-polarised): 4.9 min on 4 vCPUs (Intel Xeon).", "r²SCAN+rVV10 single point, 30 runs (spin-polarised, light settings): from 27 s (12 atoms, 100 k-points) to 33 min (24 atoms, 60 k-points) on 16 vCPUs, summing to 2.9 h.", "r²SCAN+rVV10 relaxation, with its SCF unconverged, 4 runs (spin-polarised): from 4.0 min (12 atoms, 120 k-points) to 13 min (24 atoms, 64 k-points) on 16 vCPUs, summing to 34 min.", "r²SCAN+rVV10 relaxation, 3 runs (12 atoms, spin-polarised): from 8.3 min (288 k-points, 2 steps) to 44 min (120 k-points, 10 steps) on 16 vCPUs (Intel Xeon), summing to 62 min.", "r²SCAN+rVV10 relaxation, 3 runs (24 atoms, spin-polarised): from 19 min (64 k-points, 2 steps) to 87 min (64 k-points, 12 steps) on 32 vCPUs (Intel Xeon), summing to 2.3 h.", "r²SCAN+rVV10 single point, with its SCF unconverged (24 atoms, 60 k-points, spin-polarised, light settings): 12 min on 16 vCPUs (Intel Xeon).", "r²SCAN+rVV10 single point with band energies (24 atoms, 144 k-points, bands at 119 k-points, spin-polarised): 13 min on 32 vCPUs (Intel Xeon).", "r²SCAN+rVV10 single point with density of states (24 atoms, 36 k-points, 288-point k-mesh for the density of states, spin-polarised): 13 min on 16 vCPUs (AMD EPYC).", "r²SCAN+rVV10+SOC single point with density of states, with its SCF unconverged (24 atoms, 36 k-points, 288-point k-mesh for the density of states): 71 min on 16 vCPUs (Intel Xeon).", "r²SCAN+rVV10+SOC single point with density of states (24 atoms, 36 k-points, 288-point k-mesh for the density of states): 70 min on 32 vCPUs (Intel Xeon).", "Together these used 215 vCPU-hours."]}}